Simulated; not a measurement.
{"formula": "SrCa2CoF8", "space_group": "P2/m", "property": "band gap and magnetic moments under pressure", "method": {"name": "r²SCAN+U (U = 2.3 eV on Co), from cells of slightly less and more volume with the shape and atoms relaxed, at 0 K", "program": "dft", "known_error": "In our tests of r²SCAN on nine mostly stiff crystals without moments, the gap's dE/d ln V was on average 1.0 eV from the measured one and its dE/dP 7 meV per GPa, though a soft crystal's error per GPa can be many times that, and those tests say nothing of a magnet's slopes."}, "notes": ["The remaining notes are on the crystal's structure and ground state.", "In our tests on five chlorides and bromides, the gap in r²SCAN with a U was up to 1.5 eV too narrow. We have tested no fluoride, whose gap may be several eV too narrow.", "r²SCAN+U can choose the wrong magnetic order, or give one to a crystal that really has none."], "structure": {"cell": {"a": 3.9, "b": 7.576, "c": 5.41, "beta": 92.22}, "sites": [["Sr", "1a", 0, 0, 0], ["Ca", "2l", 0.5, 0.2643, 0.5], ["Co", "1b", 0, 0.5, 0], ["F", "2m", 0.4934, 0, 0.7338], ["F", "2n", 0.4688, 0.5, 0.2313], ["F", "4o", 0.0163, 0.2749, 0.7527]], "relaxed_in": "r²SCAN+U (U = 2.3 eV on Co)", "starting_structure": "a calculated one from the Alexandria database"}, "values": {"gap_slope_with_pressure_meV_per_GPa": 30.7, "gap_slope_with_log_volume_eV": -2.59, "least_direct_gap_slope_with_log_volume_eV": -2.67, "log_moment_slope_with_log_volume": 0.03, "hydrostatic_bulk_modulus_GPa": 84.3}, "ground_state": {"method": "r²SCAN+U", "program": "dft", "energy_above_hull_meV_per_atom": 53, "band_gap_eV": 4.76, "magnetic_order": "antiferromagnetic"}, "notes_on_the_results": {"notes": ["With 2% less and more volume (steps of 0.02 in ln V), and the shape and atoms relaxed, in the same magnetic order, the pressure changes by +1.77 and −1.60 GPa, which is a bulk modulus of 84.3 GPa. Each 1% of volume changes a by 0.51%, b by 0.25% and c by 0.26%, and the angles too.", "The r²SCAN+U gap changes by +54 meV when squeezed and by −50 meV when stretched, so dE/d ln V is −2.59 eV and dE/dP is 30.7 meV per GPa.", "The least direct gap changes by +56 meV when squeezed and by −51 meV when stretched, so its dE/d ln V is −2.67 eV and its dE/dP is 31.7 meV per GPa.", "The integral of the spin density's size, which is 0.25 μB per atom, changes by −0.05% when squeezed and by +0.06% when stretched, so d ln m/d ln V is 0.03."]}, "run_times": {"this_property": ["r²SCAN+U relaxation in a fixed cell, 9 runs (24 atoms, 120 k-points, spin-polarised): from 29 s (2 steps) to 48 s (5 steps) on 16 vCPUs (AMD EPYC), summing to 5.7 min.", "r²SCAN+U single point with band energies, 3 runs (24 atoms, 120 k-points, spin-polarised): from 31 s (bands at 52 k-points) to 39 s (bands at 60 k-points) on 16 vCPUs (AMD EPYC), summing to 1.7 min.", "Together these used 2.0 vCPU-hours."]}}